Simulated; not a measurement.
{"formula": "Sm8CrTe13Cl", "space_group": "Cmc2_1", "property": "electric field gradients and quadrupole couplings", "method": {"name": "r²SCAN+rVV10", "program": "our DFT code", "known_error": "In our tests on 74 crystals, none a known magnet or with a U, 83 quadrupole couplings lay typically 10% from the measured ones, but small ones can be far off, and in four salts with nearly degenerate d orbitals Fe's Mössbauer splittings were mostly 1.6 to 3 times too large."}, "notes": ["The gradients are for atoms at rest. Vzz is the tensor's principal value of largest size. A coupling is the size of eQVzz/h, for the isotope's tabulated quadrupole moment Q (Stone, IAEA, INDC(NDS)-0833, 2021). A site's number counts its element's sites in the structure's order.", "Spin–orbit coupling is left out, which can move the gradients at and beside Te. In our tests it moved some heavy elements' by next to nothing, and Bi's in Bi₂Se₃ by over half.", "The gradients are those of the magnetic state, whose order, uneven filling of the orbitals or slight distortion can give a site a gradient or an asymmetry that the structure's symmetry forbids. Where it makes a site's atoms differ, the largest is given. An NQR line leaves out the hyperfine field of that order, which would split it.", "In our tests on five metals of lanthanides with 4f in the core, each relaxed in both codes, our DFT code's and VASP's gradients at atoms other than the lanthanide and Pt differed by up to a quarter, and small ones and their asymmetries by more.", "Any hyperfine field from the 4f moments of Sm is left out.", "The remaining notes are on the crystal's structure and ground state.", "Sm is calculated as trivalent, with its 4f electrons held in the core, so their moment and levels are left out. Its PAW file is pslibrary's, regenerated with an added f projector that was set by agreement with VASP.", "The ground state's values with spin–orbit coupling are our DFT code's without it, plus the changes that VASP finds in r²SCAN, since our DFT code can't add it with our PAW files that hold 4f electrons in the core.", "r²SCAN+rVV10 can give a metal moments that are too large, or that the real one lacks, and can choose the wrong order."], "caution": "Some of these results are doubtful; see the notes after them.", "values": {"sites": {"Sm1": {"Vzz_1e21_V_per_m2": null}, "Sm2": {"Vzz_1e21_V_per_m2": null}, "Sm3": {"Vzz_1e21_V_per_m2": null}, "Sm4": {"Vzz_1e21_V_per_m2": null}, "Sm5": {"Vzz_1e21_V_per_m2": null}, "Sm6": {"Vzz_1e21_V_per_m2": null}, "Sm7": {"Vzz_1e21_V_per_m2": null}, "Sm8": {"Vzz_1e21_V_per_m2": null}, "Cr": {"Vzz_1e21_V_per_m2": -2.09, "asymmetry": 0.2, "isotope": "53Cr", "quadrupole_coupling_size_MHz": 7.56, "highest_NQR_line_MHz": 3.81}, "Te1": {"Vzz_1e21_V_per_m2": -5.65, "asymmetry": 0.28}, "Te2": {"Vzz_1e21_V_per_m2": -4.81, "asymmetry": 0.51}, "Te3": {"Vzz_1e21_V_per_m2": -5.65, "asymmetry": 0.53}, "Te4": {"Vzz_1e21_V_per_m2": -5.84, "asymmetry": 0.2}, "Te5": {"Vzz_1e21_V_per_m2": -1.85, "asymmetry": 0.65}, "Te6": {"Vzz_1e21_V_per_m2": -4.32, "asymmetry": 0.59}, "Te7": {"Vzz_1e21_V_per_m2": -4.01, "asymmetry": 0.63}, "Te8": {"Vzz_1e21_V_per_m2": -6.43, "asymmetry": 0.33}, "Te9": {"Vzz_1e21_V_per_m2": 0.67, "asymmetry": 0.95}, "Te10": {"Vzz_1e21_V_per_m2": -9.87, "asymmetry": 0.06}, "Te11": {"Vzz_1e21_V_per_m2": -7.45, "asymmetry": 0.16}, "Te12": {"Vzz_1e21_V_per_m2": -6.96, "asymmetry": 0.08}, "Te13": {"Vzz_1e21_V_per_m2": -6.52, "asymmetry": 0.34}, "Cl": {"Vzz_1e21_V_per_m2": 3.24, "asymmetry": 0.78, "Vzz_axis": "at 48° to its shortest bond (to Sm)", "isotope": "35Cl", "quadrupole_coupling_size_MHz": 6.39, "highest_NQR_line_MHz": 3.51}}}, "structure": {"cell": {"a": 4.235, "b": 26.707, "c": 23.944}, "sites": [["Sm", "4a", 0, 0.0179, 0], ["Sm", "4a", 0, 0.0524, 0.3333], ["Sm", "4a", 0, 0.1072, 0.1617], ["Sm", "4a", 0, 0.1482, 0.4949], ["Sm", "4a", 0, 0.2746, 0.1826], ["Sm", "4a", 0, 0.3072, 0.5097], ["Sm", "4a", 0, 0.3676, 0.3426], ["Sm", "4a", 0, 0.4403, 0.1745], ["Cr", "4a", 0, 0.2913, 0.8366], ["Te", "4a", 0, 0.0626, 0.7769], ["Te", "4a", 0, 0.1306, 0.9408], ["Te", "4a", 0, 0.1441, 0.6363], ["Te", "4a", 0, 0.1732, 0.2734], ["Te", "4a", 0, 0.203, 0.7798], ["Te", "4a", 0, 0.2438, 0.4003], ["Te", "4a", 0, 0.2743, 0.0427], ["Te", "4a", 0, 0.3047, 0.6425], ["Te", "4a", 0, 0.3769, 0.8968], ["Te", "4a", 0, 0.4146, 0.5629], ["Te", "4a", 0, 0.4338, 0.037], ["Te", "4a", 0, 0.4498, 0.7359], ["Te", "4a", 0, 0.4819, 0.3989], ["Cl", "4a", 0, 0.0007, 0.6304]], "relaxed_in": "r²SCAN+rVV10", "starting_structure": "a measured one from the Crystallography Open Database"}, "ground_state": {"method": "r²SCAN+rVV10", "program": "our DFT code", "energy_above_hull_meV_per_atom": 0, "magnetic_order_without_4f_moments": "ferromagnetic", "kind_of_order_is_decided_in_this_method": false}, "notes_on_the_results": {"notes": ["In 10²¹ V/m², Vzz comes out as −5.66 (asymmetry 0.86) at Sm1, −3.84 (asymmetry 0.81) at Sm2, +3.16 (asymmetry 0.84) at Sm3, −2.69 (asymmetry 0.04) at Sm4, −4.34 (asymmetry 0.29) at Sm5, +7.51 (asymmetry 0.42) at Sm6, −3.91 (asymmetry 0.85) at Sm7 and +5.85 (asymmetry 0.00) at Sm8. That isn't given as a value, since the 4f electrons are frozen as a round shell, which leaves out their own gradient.", "By Löwdin's projections, Cl's p orbital along the axis of Vzz holds 1.77 electrons, and the two across it 1.82 each on average. These counts move charge from anions to cations, so they compare only between sites with like neighbours, and to about 0.03 electron. In our tests an imbalance of under 0.2 electron followed the gradient poorly.", "At Cr, Te1, Te2, Te3, Te4, Te5, Te6, Te7, Te8, Te9, Te10, Te11, Te12 and Te13, a coarser mesh of k-points may change the gradient by up to a quarter, or by 0.04 × 10²¹ V/m² where it is small.", "Where the asymmetry is near 1, Vzz's sign and axis say little.", "The remaining notes are on the crystal's structure and ground state.", "The magnetic order is undecided, since the lowest states are too close to rank with confidence.", "The ground state's bands, in r²SCAN+rVV10, touch or overlap only slightly, and that functional can close a real gap."]}, "run_times": {"this_property": ["Our DFT code, r²SCAN+rVV10 single point with electric field gradients, 2 runs (46 atoms, spin-polarised): 10 min (40 k-points) and 21 min (96 k-points) on 16 vCPUs (AMD EPYC).", "Our DFT code, r²SCAN+rVV10 single point (46 atoms, 96 k-points, spin-polarised): 26 min on 16 vCPUs (AMD EPYC).", "Together these used 15 vCPU-hours."]}}